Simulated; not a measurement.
{"series": "Loss of a proton from Ta(V) with n × acetate, at a net charge of 0", "what_changes": "the number of ligands, n", "about": "These values are gathered from the members' own records, and the series may have further members that aren't given here. A pair of members is compared in the methods that have both. The methods disagree on it if two put it in opposite orders, each by more than any stated margin, and it's otherwise too close to tell if one is within that margin. Signs are counted likewise. A percentage is null where the mean size is within the margin. Agreement between methods doesn't show that they're right.", "quantities": [{"quantity": "pKa, with 12 outer waters", "methods_and_checks": ["Single points in def2-TZVPD and SMD water, with any CCSD(T) in a local approximation (DLPNO) and near its basis limit, on B3LYP-D4's structures and vibrations of the lowest forms that a learned potential proposed, at 25 °C. Any CCSD(T) has ωB97M-V's outer waters. All methods share their arrangements, which scatter by about 6 kJ/mol a solute, so small differences between members may be chance. Against 183 pKa values of complexes and oxoacids that were measured, or follow from measured constants, ωB97M-V's values with 12 outer waters were 1.6 powers of ten off on average (26% of their mean size), with a mean error of −0.3. The other methods' average misses were: PBE0-D3(BJ) 2.2, r²SCAN-D4 2.6, CCSD(T) 2.1 (on 81). Between like-charged cases that differ only in the ion or the ligand, the 1548 changes were off by 55% of their measured mean size, and 90% of the 1221 of a power of ten or more had the right sign. Within one oxidation state, the 563 changes were off by 80% of their measured mean size, and 85% of the 362 of a power of ten or more had the right sign. The check of ωB97M-V, whose marks were 2 powers of ten, 50% and 85%, was missed. ", "The local approximation can err more for a metal's oxo ions than for other species. On seven such reactions it was within 0.04 eV of canonical CCSD(T) for four, and off by 1.0, 2.2 and 2.3 powers of ten for the rest, the last being for HMnO₄'s pKa with no outer waters, which it puts at −2.0 against the canonical −4.3 (about 50% off)."], "members": [{"member": "n = 1", "note": "[Ta(C₂H₃O₂)(OH)₄(H₂O)] ⇌ [Ta(C₂H₃O₂)(OH)₅]⁻ + H⁺.", "ωB97M-V": 3.7, "PBE0-D3(BJ)": 4.6, "r²SCAN-D4": 3.3, "CCSD(T)": 3.8}, {"member": "n = 2", "note": "[Ta(C₂H₃O₂)₂(OH)₃] + H₂O ⇌ [TaO(C₂H₃O₂)₂(OH)₂(H₂O)]⁻ + H⁺.", "ωB97M-V": 2.0, "PBE0-D3(BJ)": 0.4, "r²SCAN-D4": 0.0, "CCSD(T)": -0.4}], "agreement": {"margin": 0.5, "all methods": {"on_each_member's_sign": {"agree": 1, "disagree": 0, "too_close_to_tell": 1}, "on_each_pair's_order": {"agree": 1, "disagree": 0}}, "PBE0-D3(BJ) against ωB97M-V": {"on_each_member's_sign": {"agree": 1, "disagree": 0, "too_close_to_tell": 1}, "on_each_pair's_order": {"agree": 1, "disagree": 0}, "mean_difference": -0.35, "mean_absolute_difference_as_percent_of_the_mean_size": 43.9, "mean_absolute_difference_in_changes_between_members_as_percent_of_their_mean_size": 147.1}, "r²SCAN-D4 against ωB97M-V": {"on_each_member's_sign": {"agree": 1, "disagree": 0, "too_close_to_tell": 1}, "on_each_pair's_order": {"agree": 1, "disagree": 0}, "mean_difference": -1.2, "mean_absolute_difference_as_percent_of_the_mean_size": 42.1, "mean_absolute_difference_in_changes_between_members_as_percent_of_their_mean_size": 94.1}, "CCSD(T) against ωB97M-V": {"on_each_member's_sign": {"agree": 1, "disagree": 0, "too_close_to_tell": 1}, "on_each_pair's_order": {"agree": 1, "disagree": 0}, "mean_difference": -1.15, "mean_absolute_difference_as_percent_of_the_mean_size": 43.9, "mean_absolute_difference_in_changes_between_members_as_percent_of_their_mean_size": 147.1}}}, {"quantity": "pKa, with no outer waters", "methods_and_checks": ["Single points in def2-TZVPD and SMD water, with any CCSD(T) in a local approximation (DLPNO) and near its basis limit, on B3LYP-D4's structures and vibrations of the lowest forms that a learned potential proposed, at 25 °C. Each species' form was chosen by ωB97M-V, allowing for outer waters, and so needn't be its lowest without them, or in another method. Against 184 pKa values of complexes and oxoacids that were measured, or follow from measured constants, ωB97M-V's values with no outer waters were 3.7 powers of ten off on average (61% of their mean size), with a mean error of −1.6. The other methods' average misses were: PBE0-D3(BJ) 3.7, r²SCAN-D4 3.6, LC-ωPBE-D3(BJ) 3.8, CCSD(T) 4.3 (on 98). Between like-charged cases that differ only in the ion or the ligand, the 1583 changes were off by 91% of their measured mean size, and 87% of the 1256 of a power of ten or more had the right sign. Within one oxidation state, the 564 changes were off by 118% of their measured mean size, and 85% of the 363 of a power of ten or more had the right sign. The check of ωB97M-V, whose marks were 2 powers of ten, 50% and 85%, was missed. ", "The local approximation can err more for a metal's oxo ions than for other species. On seven such reactions it was within 0.04 eV of canonical CCSD(T) for four, and off by 1.0, 2.2 and 2.3 powers of ten for the rest, the last being for HMnO₄'s pKa with no outer waters, which it puts at −2.0 against the canonical −4.3 (about 50% off)."], "members": [{"member": "n = 1", "note": "[Ta(C₂H₃O₂)(OH)₄(H₂O)] ⇌ [Ta(C₂H₃O₂)(OH)₅]⁻ + H⁺.", "ωB97M-V": 4.7, "PBE0-D3(BJ)": 7.8, "r²SCAN-D4": 6.7, "LC-ωPBE-D3(BJ)": 7.6, "CCSD(T)": 6.4}, {"member": "n = 2", "note": "[Ta(C₂H₃O₂)₂(OH)₃] + H₂O ⇌ [TaO(C₂H₃O₂)₂(OH)₂(H₂O)]⁻ + H⁺.", "ωB97M-V": 3.6, "PBE0-D3(BJ)": 4.6, "r²SCAN-D4": 4.6, "LC-ωPBE-D3(BJ)": 6.1, "CCSD(T)": 2.9}], "agreement": {"margin": 0.5, "all methods": {"on_each_member's_sign": {"agree": 2, "disagree": 0}, "on_each_pair's_order": {"agree": 1, "disagree": 0}}, "PBE0-D3(BJ) against ωB97M-V": {"on_each_member's_sign": {"agree": 2, "disagree": 0}, "on_each_pair's_order": {"agree": 1, "disagree": 0}, "mean_difference": 2.05, "mean_absolute_difference_as_percent_of_the_mean_size": 49.4, "mean_absolute_difference_in_changes_between_members_as_percent_of_their_mean_size": 190.9}, "r²SCAN-D4 against ωB97M-V": {"on_each_member's_sign": {"agree": 2, "disagree": 0}, "on_each_pair's_order": {"agree": 1, "disagree": 0}, "mean_difference": 1.5, "mean_absolute_difference_as_percent_of_the_mean_size": 36.1, "mean_absolute_difference_in_changes_between_members_as_percent_of_their_mean_size": 90.9}, "LC-ωPBE-D3(BJ) against ωB97M-V": {"on_each_member's_sign": {"agree": 2, "disagree": 0}, "on_each_pair's_order": {"agree": 1, "disagree": 0}, "mean_difference": 2.7, "mean_absolute_difference_as_percent_of_the_mean_size": 65.1, "mean_absolute_difference_in_changes_between_members_as_percent_of_their_mean_size": 36.4}, "CCSD(T) against ωB97M-V": {"on_each_member's_sign": {"agree": 2, "disagree": 0}, "on_each_pair's_order": {"agree": 1, "disagree": 0}, "mean_difference": 0.5, "mean_absolute_difference_as_percent_of_the_mean_size": 28.9, "mean_absolute_difference_in_changes_between_members_as_percent_of_their_mean_size": 218.2}}}]}